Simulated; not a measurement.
{"formula": "Mg2RuO4", "space_group": "P4_122", "property": "phonon spectrum", "method": {"name": "harmonic phonons by finite displacements in r²SCAN", "program": "The DFT code for the forces and phonopy 4.13 for the interpolation, with our own scripts for the force constants and sums", "known_error": "In our tests of r²SCAN on magnetic insulators, mostly with a U, the highest optical frequency at Γ, without any longitudinal shift, was typically 1% from the measured one and at worst 35% (17 crystals), and the entropy, which lacks the spins' part, up to 22% too low (4)."}, "notes": ["Those differ slightly, which adds to the error of any difference between the runs, and can by itself fail a check.", "The force constants are from frozen waves at 6 distinct wavevectors, on a superlattice that is at least 12 Å across.", "The LO–TO splitting is from Born charges and ε∞ found by perturbation theory with PBEsol+U, on the crystal as relaxed in PBEsol+U, with a U of 3.5 eV on Ru, so the longitudinal modes and the highest frequency are less sure than the rest.", "The optical frequencies at Γ are without the shift of the longitudinal modes.", "The sums over the modes are given whether or not the crystal survives to each temperature, and leave out anharmonicity, thermal expansion and the spins' part.", "An instability between the calculated wavevectors could be missed, as could a weak one to a uniform strain.", "The Debye temperature is that of a Debye spectrum with the same mean frequency, and can lie far from the usual one, which rests on the sound waves.", "The dispersion's lines are in the reciprocal axes of the conventional cell, and run from Γ up to the wave that doubles the primitive cell. A point with * is interpolated, which is least sure for the lowest branches, and can make a real mode imaginary. At ζ = 0 the longitudinal modes have their shift for that direction.", "The remaining notes are on the crystal's structure and ground state.", "r²SCAN can choose the wrong magnetic order, or give one to a crystal that really has none."], "caution": "The crystal's structure or ground state is in some doubt; see the notes after the results.", "structure": {"cell": {"a": 6.006, "c": 8.396}, "sites": [["Mg", "4a", 0, 0.2555, 0], ["Mg", "4c", 0.2374, 0.2374, 0.375], ["Ru", "4b", 0.5, 0.2623, 0], ["O", "8d", 0.0352, 0.2616, 0.7546], ["O", "8d", 0.2539, 0.4932, 0.993]], "relaxed_in": "r²SCAN", "starting_structure": "a calculated one from the Alexandria database"}, "values": {"has_imaginary_modes": false, "highest_frequency_cm-1": 724, "optical_frequencies_at_gamma_cm-1": [130, 140, 143, 148, 180, 180, 200, 203, 203, 209, 222, 232, 241, 241, 255, 255, 255, 261, 265, 275, 275, 285, 295, 295, 296, 302, 349, 349, 354, 358, 362, 362, 370, 375, 385, 393, 394, 394, 407, 407, 414, 415, 420, 420, 424, 424, 443, 445, 445, 446, 448, 452, 456, 459, 459, 467, 471, 471, 474, 487, 489, 504, 547, 547, 549, 557, 583, 585, 588, 588, 613, 613, 617, 630, 630, 636, 638, 642, 671, 671, 697], "highest_longitudinal_frequency_at_gamma_cm-1": 724, "frequencies_at_zone_boundary_cm-1": {"Z": [81, 81, 81, 81, 129, 129, 172, 172, 177, 177, 198, 198, 221, 221, 239, 239, 242, 242, 255, 255, 264, 264, 275, 275, 283, 283, 323, 323, 341, 341, 351, 351, 368, 368, 381, 381, 381, 381, 391, 391, 395, 395, 414, 414, 423, 423, 429, 429, 434, 434, 440, 440, 441, 441, 443, 443, 456, 456, 479, 479, 483, 483, 490, 490, 520, 520, 552, 552, 581, 581, 589, 589, 595, 595, 619, 619, 635, 635, 639, 639, 649, 649, 697, 697], "X": [86, 104, 110, 121, 147, 151, 163, 176, 180, 184, 188, 189, 216, 219, 227, 234, 248, 252, 253, 255, 271, 274, 285, 301, 303, 309, 311, 321, 328, 329, 339, 342, 347, 360, 365, 370, 377, 378, 389, 391, 395, 398, 405, 412, 415, 423, 423, 432, 435, 438, 440, 440, 444, 446, 448, 451, 454, 467, 467, 477, 477, 488, 490, 494, 529, 537, 538, 556, 580, 584, 587, 593, 593, 595, 619, 628, 628, 638, 641, 651, 659, 680, 712, 718], "R": [100, 100, 102, 102, 151, 151, 156, 156, 168, 168, 211, 211, 219, 219, 241, 241, 241, 241, 258, 258, 280, 280, 298, 298, 314, 314, 315, 315, 326, 326, 345, 345, 358, 358, 363, 363, 383, 383, 389, 389, 395, 395, 402, 402, 411, 411, 424, 424, 433, 433, 441, 441, 445, 445, 452, 452, 460, 460, 471, 471, 487, 487, 492, 492, 514, 514, 548, 548, 586, 586, 591, 591, 609, 609, 612, 612, 636, 636, 644, 644, 653, 653, 707, 707], "M": [131, 132, 133, 133, 144, 144, 144, 178, 202, 208, 216, 216, 216, 226, 241, 241, 259, 259, 259, 265, 270, 270, 275, 287, 297, 308, 308, 308, 317, 319, 342, 355, 359, 359, 361, 361, 383, 384, 388, 391, 391, 395, 395, 411, 411, 411, 413, 424, 427, 430, 430, 444, 445, 452, 452, 458, 462, 464, 464, 474, 475, 486, 486, 512, 534, 547, 547, 553, 570, 581, 583, 583, 609, 609, 627, 636, 637, 637, 637, 646, 662, 662, 667, 711], "A": [136, 136, 137, 137, 166, 166, 170, 170, 170, 170, 198, 198, 220, 220, 231, 231, 256, 256, 264, 264, 286, 286, 292, 292, 298, 298, 326, 326, 334, 334, 345, 345, 351, 351, 361, 361, 381, 381, 385, 385, 390, 390, 405, 405, 411, 411, 411, 411, 440, 440, 445, 445, 446, 446, 458, 458, 460, 460, 471, 471, 479, 479, 500, 500, 506, 506, 567, 567, 575, 575, 577, 577, 607, 607, 624, 624, 635, 635, 652, 652, 665, 665, 671, 671]}, "dispersion_cm-1": {"(ζ, 0, 0)": {"ζ = 0": [0, 0, 0, 130, 140, 143, 148, 180, 180, 200, 203, 204, 209, 222, 232, 241, 241, 255, 255, 256, 261, 265, 275, 275, 285, 295, 295, 296, 302, 349, 349, 354, 358, 362, 363, 370, 375, 385, 393, 394, 395, 407, 407, 414, 415, 420, 420, 424, 438, 443, 445, 446, 448, 452, 452, 456, 459, 467, 471, 471, 474, 487, 489, 504, 516, 547, 549, 556, 557, 583, 585, 588, 598, 613, 617, 630, 630, 636, 638, 642, 665, 671, 697, 724], "ζ = 1/4*": [48, 58, 99, 127, 147, 150, 158, 166, 182, 184, 195, 196, 214, 218, 226, 240, 241, 251, 260, 261, 266, 266, 273, 285, 299, 300, 303, 322, 324, 327, 336, 344, 358, 362, 367, 376, 380, 383, 388, 395, 397, 405, 406, 410, 412, 418, 424, 425, 434, 435, 438, 439, 450, 451, 452, 457, 462, 464, 469, 478, 481, 484, 489, 492, 529, 541, 542, 557, 568, 584, 584, 589, 595, 606, 619, 628, 633, 636, 642, 643, 667, 672, 706, 719], "ζ = 1/2": [86, 104, 110, 121, 147, 151, 163, 176, 180, 184, 188, 189, 216, 219, 227, 234, 248, 252, 253, 255, 271, 274, 285, 301, 303, 309, 311, 321, 328, 329, 339, 342, 347, 360, 365, 370, 377, 378, 389, 391, 395, 398, 405, 412, 415, 423, 423, 432, 435, 438, 440, 440, 444, 446, 448, 451, 454, 467, 467, 477, 477, 488, 490, 494, 529, 537, 538, 556, 580, 584, 587, 593, 593, 595, 619, 628, 628, 638, 641, 651, 659, 680, 712, 718]}, "(ζ, ζ, 0)": {"ζ = 0": [0, 0, 0, 130, 140, 143, 148, 180, 180, 200, 203, 204, 209, 222, 232, 241, 241, 255, 255, 256, 261, 265, 275, 275, 285, 295, 295, 296, 302, 349, 349, 354, 358, 362, 363, 370, 375, 385, 393, 394, 395, 407, 407, 414, 415, 420, 420, 424, 438, 443, 445, 446, 448, 452, 452, 456, 459, 467, 471, 471, 474, 487, 489, 504, 516, 547, 549, 556, 557, 583, 585, 588, 598, 613, 617, 630, 630, 636, 638, 642, 665, 671, 697, 724], "ζ = 1/4*": [79, 83, 127, 143, 146, 149, 156, 163, 179, 187, 199, 205, 206, 209, 233, 234, 241, 255, 257, 270, 271, 275, 279, 285, 293, 304, 310, 321, 330, 332, 339, 340, 345, 356, 362, 366, 386, 386, 389, 393, 399, 401, 407, 408, 414, 418, 418, 422, 431, 436, 437, 444, 446, 449, 451, 458, 461, 465, 468, 477, 483, 485, 489, 503, 521, 536, 547, 563, 564, 582, 585, 590, 598, 603, 624, 633, 634, 637, 640, 641, 664, 672, 704, 712], "ζ = 1/2": [131, 132, 133, 133, 144, 144, 144, 178, 202, 208, 216, 216, 216, 226, 241, 241, 259, 259, 259, 265, 270, 270, 275, 287, 297, 308, 308, 308, 317, 319, 342, 355, 359, 359, 361, 361, 383, 384, 388, 391, 391, 395, 395, 411, 411, 411, 413, 424, 427, 430, 430, 444, 445, 452, 452, 458, 462, 464, 464, 474, 475, 486, 486, 512, 534, 547, 547, 553, 570, 581, 583, 583, 609, 609, 627, 636, 637, 637, 637, 646, 662, 662, 667, 711]}, "(0, 0, ζ)": {"ζ = 0": [0, 0, 0, 130, 140, 143, 148, 180, 180, 200, 203, 203, 209, 224, 235, 241, 241, 255, 255, 255, 262, 265, 275, 275, 285, 295, 295, 296, 306, 349, 349, 358, 360, 362, 362, 370, 375, 385, 393, 394, 394, 407, 407, 414, 418, 420, 420, 424, 424, 443, 445, 445, 447, 448, 452, 456, 459, 459, 467, 471, 471, 487, 489, 504, 547, 547, 549, 554, 571, 583, 585, 588, 588, 613, 613, 617, 630, 630, 638, 642, 671, 671, 697, 706], "ζ = 1/4*": [38, 42, 63, 114, 115, 158, 162, 174, 178, 191, 197, 197, 220, 226, 237, 237, 246, 247, 252, 253, 259, 269, 272, 278, 284, 286, 311, 324, 330, 335, 338, 358, 364, 364, 370, 376, 378, 384, 387, 389, 393, 405, 410, 414, 417, 419, 420, 425, 429, 440, 440, 444, 447, 447, 448, 451, 457, 465, 469, 472, 476, 486, 488, 507, 536, 541, 550, 556, 568, 585, 588, 588, 588, 604, 618, 620, 631, 633, 638, 643, 660, 666, 683, 706], "ζ = 1/2": [81, 81, 81, 81, 129, 129, 172, 172, 177, 177, 198, 198, 221, 221, 239, 239, 242, 242, 255, 255, 264, 264, 275, 275, 283, 283, 323, 323, 341, 341, 351, 351, 368, 368, 381, 381, 381, 381, 391, 391, 395, 395, 414, 414, 423, 423, 429, 429, 434, 434, 440, 440, 441, 441, 443, 443, 456, 456, 479, 479, 483, 483, 490, 490, 520, 520, 552, 552, 581, 581, 589, 589, 595, 595, 619, 619, 635, 635, 639, 639, 649, 649, 697, 697]}}, "density_of_states": {"bin_width_cm-1": 40, "percent_of_modes": [0, 1, 3, 4, 5, 6, 7, 6, 8, 9, 11, 12, 5, 4, 6, 7, 4, 2, 0]}, "mean_frequency_cm-1": 396, "mean_frequency_by_element_cm-1": {"Mg": 341, "Ru": 253, "O": 460}, "debye_temperature_of_the_mean_frequency_K": 760, "widest_gap_cm-1": 0, "zero_point_energy_meV_per_atom": 73.7, "vibrational_free_energy_meV_per_atom": {"50 K": 74, "100 K": 73, "200 K": 67, "298 K": 55, "600 K": -17, "1000 K": -168}, "vibrational_entropy_J_per_K_mol_atoms": {"50 K": 0.5, "100 K": 2.4, "200 K": 8.7, "298 K": 15.1, "600 K": 29.8, "1000 K": 41.9}, "isochoric_heat_capacity_J_per_K_mol_atoms": {"50 K": 1.2, "100 K": 5.2, "200 K": 13.6, "298 K": 18.3, "600 K": 22.9, "1000 K": 24.2}, "isochoric_specific_heat_at_298_K_J_per_g_K": 0.599, "mean_on_site_force_constant_N_per_m": {"Mg": 186, "Ru": 510, "O": 219}, "rms_displacement_along_one_axis_at_298_K_Å": {"Mg": 0.071, "Ru": 0.055, "O": 0.072}, "rms_displacement_along_one_axis_at_0_K_Å": {"Mg": 0.049, "Ru": 0.03, "O": 0.052}, "rms_displacement_by_axis_at_298_K_Å": {"Mg": {"c": 0.073, "perpendicular to c": 0.07}, "Ru": {"c": 0.055, "perpendicular to c": 0.056}, "O": {"c": 0.073, "perpendicular to c": 0.072}}}, "ground_state": {"method": "r²SCAN", "program": "dft", "energy_above_hull_meV_per_atom": 35, "magnetic_order": "antiferromagnetic"}, "notes_on_the_results": {"notes": ["The zone's boundary is listed only where a wave doubles the cell. The softest mode there has 50% of its kinetic energy on Ru, 29% on O and 21% on Mg, and moves the atoms mostly perpendicular to c.", "The spectrum has no gap wider than 6 cm⁻¹.", "The forces are those of its calculated antiferromagnetic order at 0 K.", "The remaining notes are on the crystal's structure and ground state.", "Without a U, the gap in r²SCAN of a compound with moments on an open d shell can be several times too narrow.", "The ground state leaves out spin–orbit coupling, which is strong on Ru, and can change or remove the moments, and with them the order and any gap."]}, "run_times": {"this_property": ["r²SCAN single point, 36 runs (56 atoms, 128 k-points, spin-polarised): 2.0 to 8.7 min each on 16 vCPUs (AMD EPYC), summing to 3.7 h.", "r²SCAN single point, 65 runs (112 atoms, spin-polarised): from 5.3 min to 11 min (both of those: 64 k-points) on 32 vCPUs (AMD EPYC), summing to 7.3 h.", "PBEsol+U single point, 3 runs (56 atoms, 3×3×3 k-mesh, spin-polarised): 1.9 to 2.2 min each on 4 vCPUs (AMD EPYC), summing to 6.2 min.", "PBEsol+U search for the lowest filling of the orbitals, 2 runs (56 atoms, 4 k-points, spin-polarised, light settings): 4.3 to 6.5 min each on 16 vCPUs (AMD EPYC).", "PBEsol+U single point, 3 runs (56 atoms, 3×3×3 k-mesh, spin-polarised): 60 s to 2.5 min each on 4 vCPUs (AMD EPYC), summing to 5.9 min.", "PBEsol+U single point, 2 runs (56 atoms, 3×3×3 k-mesh, spin-polarised): 22 to 23 s each on 16 vCPUs (AMD EPYC).", "PBEsol+U relaxation, 4 runs (56 atoms, spin-polarised): from 37 s (3×3×3 k-mesh, 2 steps) to 66 s (3×3×3 k-mesh, 6 steps) on 16 vCPUs (AMD EPYC), summing to 3.6 min.", "PBEsol+U single point with band energies, 2 runs (56 atoms, 96 k-points, spin-polarised): 60 s (bands at 8 k-points) and 99 s (bands at 32 k-points) on 16 vCPUs (AMD EPYC).", "PBEsol+U DFPT permittivity and Born charges with their ground state (56 atoms, 36 k-points, 144-point k-mesh for the field's response in a reduced basis, spin-polarised): 15 min on 32 vCPUs (AMD EPYC).", "phonopy, phonon spectrum and thermal properties from given force constants (28 atoms): 8 s on 4 vCPUs (Intel Xeon).", "phonopy, phonon density of states from given force constants (28 atoms): 2 s on 4 vCPUs (Intel Xeon).", "phonopy, phonon dispersion from given force constants (28 atoms): 2 s on 4 vCPUs (Intel Xeon).", "Together these used 305 vCPU-hours."]}}